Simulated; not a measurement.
{"material": "amorphous SiO₂/largely crystalline HfO₂ with an oxide layer of 50% La and 50% Ra", "family": "dipole layers between amorphous silica and largely crystalline hafnia", "design": {"dopant": "La", "codopant": "Ra", "share": 50}, "added_cations_1e14_per_cm2": {"La": 3.63, "Ra": 3.63}, "method": "Learned potentials made this structure. NEP89 quenched the two films, and PET-MAD relaxed them, and then, with every mass set to 25 u, melted the middle of the stack at 5000 K, held it at 3200 K for 4.5 ps, cooled it to 1400 K in 9 ps and then to 100 K, and relaxed it. r²SCAN at 500 eV (PAW, Γ point, dipole correction) then relaxed it for up to 12 steps, towards 0.12 eV/Å. Atoms tagged 0 stayed where the potentials put them, and those tagged 2 moved as one body. The undoped stacks' and crystalline oxides' values were calculated beforehand in the DFT code, with the same PAW files. A threshold shift is the vacuum step of a blank, which is the same stack with a layer of HfO₂, less this stack's.", "check_against_measurements": "This method missed its check: for six elements, differences between mean shifts were 0.32 V off, where 0.25 was allowed and predicting no change gives 0.44. That supports a large change's direction, and not its size. The other quantities are unchecked. No measured shift was compared for Ra.", "limits": "There is no silicon channel, gate metal or fixed charge, and the layer was put at the interface by hand. The potentials have no explicit long-range electrostatics. PET-MAD's energies favour large dipoles more than r²SCAN's do, so it probably exaggerates differences between layers. The slab's free faces can set its gap. The melt's height is fixed by an assumed volume for each oxide, which the added thickness mostly repeats.", "note": "This is one small glass. Its step scatters from glass to glass by 0.6 to 1.2 V, depending on the layer, so only the mean of many is a prediction. A state's shares are as the DFT code divides it among the atoms, and another division would give other shares.", "zero_of_the_shifts": "The blank only adds HfO₂ to HfO₂, which should shift nothing, yet its vacuum step lies 0.26 ± 0.05 V from that of the stack with no layer, for an unknown cause. So the zero of these shifts is unsure by about that much, and those from the blank were mostly more negative than the measured ones.", "threshold_shift_of_all_cells_V": {"mean": -1.103, "standard_error": 0.084, "cells": 127, "mean_from_the_stack_with_no_layer": -0.842}, "r2SCAN": {"vacuum_step_hafnia_less_silica_eV": -0.114, "slab_gap_eV": 4.098, "highest_filled_state_shares": {"Si": 0.0, "O": 0.96, "Hf": 0.04, "Ra": 0.0, "La": 0.0}, "lowest_empty_state_shares": {"Si": 0.01, "O": 0.44, "Hf": 0.5, "Ra": 0.01, "La": 0.05}, "threshold_shift_V": -1.728, "largest_force_left_eV_per_angstrom": 0.074, "dopants": {"La": {"effective_coordination_number": 5.15, "oxygen_bond_angstrom": 2.439, "share_of_its_oxygens_on_Si": 0.57, "share_of_its_oxygens_on_Hf": 0.57}, "Ra": {"effective_coordination_number": 7.23, "oxygen_bond_angstrom": 2.841, "share_of_its_oxygens_on_Si": 0.37, "share_of_its_oxygens_on_Hf": 0.77}}, "Si_O_Si_bridges": 40, "oxygens_on_one_Si": 16, "O_O_bonds": 0}, "structure_from_the_learned_potentials": {"cell_angstrom": [10.5, 10.5, 30.0], "elements": "Si O O O O Si Si O O O Si O Si O O Si Si O Si Si O O O O O O O Si O O Si O O O O O O O Si O Si Si O O Si O Si O O O O Si O O O O Si O O O Si O O Si O O Si O O Si Si Si O O O O Hf O O Hf Hf O O O O O Hf O O O O O Hf O O O Hf O O O O O O Hf O O Hf Hf Hf O O O O O Hf O O Hf Hf Hf O O Hf O O Hf O O O O Hf Hf O O Hf O Hf O Hf Hf O Hf Hf O Ra Ra O La O La O La Ra O Ra O O O O La O O", "tags": "111110100100100011010101010011010011110010011010100100100001111001011011112111211211121112121122212211112122121221111112222221212122112222122222111111111111111111", "positions_angstrom": [[7.452, 2.86, 14.44], [3.388, 9.009, 14.33], [5.899, 6.466, 11.468], [6.264, 7.633, 19.568], [6.611, 2.077, 17.866], [1.683, 9.349, 6.005], [9.151, 6.999, 9.67], [3.358, 4.165, 8.601], [4.925, 0.256, 5.762], [8.626, 8.346, 10.416], [9.61, 0.079, 6.189], [5.833, 0.377, 8.229], [0.076, 4.584, 10.861], [0.012, 7.313, 8.881], [5.95, 8.423, 5.433], [5.747, 9.278, 8.499], [8.456, 2.157, 10.105], [7.01, 9.966, 11.86], [7.364, 8.308, 6.277], [1.704, 3.347, 12.926], [2.105, 6.207, 7.848], [0.605, 4.415, 12.376], [8.967, 1.576, 6.011], [8.921, 0.625, 10.457], [4.511, 8.769, 7.554], [5.386, 8.649, 9.937], [7.072, 8.589, 7.861], [4.584, 9.181, 5.96], [8.78, 4.22, 18.719], [10.29, 8.673, 14.836], [1.116, 0.447, 8.31], [3.9, 8.037, 11.974], [8.209, 4.13, 6.701], [3.106, 8.949, 5.282], [1.41, 8.723, 12.594], [9.532, 5.891, 10.86], [3.187, 3.91, 13.17], [3.475, 1.833, 9.974], [8.014, 2.541, 6.933], [8.266, 6.064, 8.602], [2.98, 9.1, 12.786], [0.682, 6.831, 7.477], [0.907, 7.991, 6.398], [8.09, 3.298, 15.88], [2.396, 1.008, 10.911], [1.533, 2.036, 8.295], [0.082, 1.155, 20.08], [8.243, 2.182, 8.505], [1.374, 4.961, 10.0], [2.145, 10.183, 7.317], [6.48, 2.259, 6.526], [8.502, 9.773, 11.298], [10.131, 0.107, 7.747], [10.202, 5.732, 6.821], [0.881, 7.716, 19.977], [7.892, 6.78, 6.108], [8.597, 5.654, 7.052], [3.987, 2.076, 7.335], [8.492, 9.428, 5.87], [9.534, 9.74, 12.56], [4.776, 7.363, 10.769], [3.717, 6.456, 9.919], [9.622, 3.333, 10.422], [5.31, 1.259, 6.967], [0.48, 10.253, 5.311], [7.123, 2.562, 10.938], [3.064, 2.584, 8.533], [1.43, 0.127, 9.913], [1.642, 2.109, 11.831], [2.675, 5.5, 9.168], [0.293, 9.463, 13.519], [1.857, 1.428, 15.01], [7.499, 8.595, 15.752], [8.498, 3.291, 13.321], [1.922, 9.323, 22.904], [1.659, 1.293, 19.548], [5.219, 8.988, 20.6], [3.632, 4.809, 21.128], [8.92, 9.323, 22.903], [2.075, 9.331, 20.137], [2.058, 6.143, 20.278], [3.672, 8.997, 24.717], [3.636, 10.27, 21.072], [4.85, 7.414, 16.981], [0.224, 10.266, 20.94], [1.917, 1.35, 22.703], [4.221, 5.466, 17.458], [2.442, 9.49, 18.211], [7.769, 6.435, 17.192], [5.421, 4.071, 22.903], [7.265, 5.003, 21.108], [8.922, 4.075, 22.906], [5.551, 3.781, 20.646], [3.27, 0.054, 11.954], [3.67, 1.304, 24.657], [0.17, 6.556, 24.668], [3.672, 10.436, 23.186], [5.708, 4.657, 16.178], [7.171, 6.555, 24.662], [1.922, 4.075, 22.901], [5.96, 3.472, 13.884], [7.176, 2.532, 20.487], [7.105, 1.268, 14.369], [7.12, 3.998, 17.52], [0.174, 3.745, 24.716], [7.006, 10.075, 21.027], [5.421, 7.851, 24.293], [0.17, 10.438, 23.187], [8.928, 3.835, 20.65], [7.17, 3.745, 24.718], [10.484, 5.244, 21.07], [0.17, 8.999, 24.716], [8.919, 1.351, 22.706], [3.514, 3.48, 17.003], [8.907, 7.132, 15.548], [8.124, 6.261, 14.001], [1.761, 4.185, 19.527], [7.191, 0.727, 19.314], [6.644, 8.061, 17.643], [8.92, 7.851, 24.294], [8.922, 6.602, 22.709], [3.672, 6.555, 24.665], [5.42, 2.599, 24.292], [5.418, 1.35, 22.706], [0.17, 1.305, 24.659], [2.292, 2.934, 20.868], [7.169, 8.996, 24.717], [0.074, 2.54, 20.95], [5.419, 6.598, 22.709], [2.547, 6.257, 18.257], [8.921, 2.6, 24.292], [1.92, 7.852, 24.297], [9.321, 1.195, 19.093], [5.577, 4.659, 18.84], [0.171, 5.19, 23.194], [5.422, 9.321, 22.901], [3.672, 5.189, 23.192], [7.172, 1.304, 24.664], [4.134, 3.752, 15.022], [7.172, 5.187, 23.191], [1.92, 6.602, 22.712], [1.921, 2.6, 24.289], [7.172, 10.438, 23.19], [3.671, 3.746, 24.717], [8.848, 7.71, 20.388], [8.927, 0.381, 16.158], [1.462, 1.244, 16.543], [7.565, 4.904, 12.135], [0.159, 6.618, 16.425], [3.596, 1.222, 17.978], [7.89, 9.61, 18.248], [5.8, 1.247, 12.425], [0.586, 4.112, 17.165], [4.094, 2.435, 20.099], [5.529, 7.306, 14.241], [3.476, 1.693, 14.87], [5.369, 10.202, 18.941], [1.073, 0.289, 14.095], [1.17, 2.822, 14.394], [2.088, 7.908, 16.464], [3.378, 5.614, 15.515], [3.438, 7.778, 20.466]]}, "structure_after_r2SCAN": {"cell_angstrom": [10.5, 10.5, 30.0], "elements": "Si O O O O Si Si O O O Si O Si O O Si Si O Si Si O O O O O O O Si O O Si O O O O O O O Si O Si Si O O Si O Si O O O O Si O O O O Si O O O Si O O Si O O Si O O Si Si Si O O O O Hf O O Hf Hf O O O O O Hf O O O O O Hf O O O Hf O O O O O O Hf O O Hf Hf Hf O O O O O Hf O O Hf Hf Hf O O Hf O O Hf O O O O Hf Hf O O Hf O Hf O Hf Hf O Hf Hf O Ra Ra O La O La O La Ra O Ra O O O O La O O", "tags": "111110100100100011010101010011010011110010011010100100100001111001011011112111211211121112121122212211112122121221111112222221212122112222122222111111111111111111", "positions_angstrom": [[7.402, 2.728, 14.29], [3.215, 8.886, 14.276], [5.893, 6.45, 11.401], [5.996, 7.441, 19.4], [6.317, 1.834, 17.657], [1.683, 9.349, 6.005], [9.146, 7.006, 9.665], [3.358, 4.165, 8.601], [4.925, 0.256, 5.762], [8.595, 8.367, 10.327], [9.61, 0.079, 6.189], [5.833, 0.377, 8.229], [0.056, 4.599, 10.842], [0.012, 7.313, 8.881], [5.95, 8.423, 5.433], [5.747, 9.278, 8.499], [8.45, 2.152, 10.106], [6.938, 10.002, 11.647], [7.364, 8.308, 6.277], [1.67, 3.27, 12.808], [2.105, 6.207, 7.848], [0.599, 4.402, 12.342], [8.967, 1.576, 6.011], [8.973, 0.641, 10.44], [4.511, 8.769, 7.554], [5.352, 8.644, 9.915], [7.072, 8.589, 7.861], [4.584, 9.181, 5.96], [8.556, 3.99, 18.524], [10.209, 8.559, 14.75], [1.116, 0.447, 8.31], [3.861, 7.996, 11.937], [8.209, 4.13, 6.701], [3.106, 8.949, 5.282], [1.308, 8.603, 12.476], [9.533, 5.914, 10.854], [3.195, 3.738, 12.95], [3.454, 1.788, 9.961], [8.014, 2.541, 6.933], [8.266, 6.064, 8.602], [2.868, 9.007, 12.728], [0.682, 6.831, 7.477], [0.907, 7.991, 6.398], [7.971, 3.082, 15.777], [2.347, 0.953, 10.874], [1.533, 2.036, 8.295], [-0.206, 0.972, 19.904], [8.243, 2.182, 8.505], [1.356, 4.954, 9.967], [2.145, 10.183, 7.317], [6.48, 2.259, 6.526], [8.458, 9.782, 11.219], [10.131, 0.107, 7.747], [10.202, 5.732, 6.821], [0.612, 7.52, 19.685], [7.892, 6.78, 6.108], [8.597, 5.654, 7.052], [3.987, 2.076, 7.335], [8.492, 9.428, 5.87], [9.414, 9.635, 12.512], [4.769, 7.357, 10.745], [3.713, 6.456, 9.889], [9.581, 3.368, 10.393], [5.31, 1.259, 6.967], [0.48, 10.253, 5.311], [7.085, 2.533, 10.873], [3.064, 2.584, 8.533], [1.413, 0.057, 9.873], [1.52, 2.054, 11.704], [2.675, 5.5, 9.168], [0.196, 9.342, 13.428], [1.775, 1.286, 14.846], [7.31, 8.441, 15.621], [8.493, 3.222, 13.238], [1.608, 9.135, 22.709], [1.364, 1.098, 19.37], [4.93, 8.77, 20.413], [3.321, 4.614, 20.933], [8.606, 9.135, 22.707], [1.782, 9.136, 19.936], [1.747, 5.946, 20.054], [3.358, 8.808, 24.521], [3.343, 10.071, 20.872], [4.633, 7.205, 16.82], [-0.072, 10.068, 20.747], [1.603, 1.162, 22.507], [4.023, 5.266, 17.293], [2.196, 9.309, 18.026], [7.595, 6.295, 17.059], [5.107, 3.883, 22.707], [6.961, 4.801, 20.92], [8.608, 3.886, 22.711], [5.266, 3.582, 20.471], [3.172, -0.024, 11.913], [3.356, 1.116, 24.462], [-0.144, 6.368, 24.472], [3.358, 10.247, 22.991], [5.558, 4.478, 16.012], [6.857, 6.366, 24.467], [1.608, 3.886, 22.706], [5.923, 3.36, 13.718], [6.883, 2.344, 20.272], [7.048, 1.145, 14.168], [6.902, 3.728, 17.383], [-0.141, 3.557, 24.52], [6.694, 9.888, 20.851], [5.106, 7.662, 24.097], [-0.144, 10.249, 22.992], [8.651, 3.681, 20.453], [6.855, 3.557, 24.522], [10.186, 5.071, 20.883], [-0.144, 8.81, 24.52], [8.604, 1.163, 22.51], [3.349, 3.288, 16.806], [8.736, 6.999, 15.445], [7.989, 6.1, 13.912], [1.418, 3.984, 19.331], [6.911, 0.509, 19.141], [6.434, 7.882, 17.483], [8.606, 7.663, 24.098], [8.608, 6.414, 22.513], [3.358, 6.366, 24.469], [5.106, 2.411, 24.097], [5.104, 1.162, 22.511], [-0.144, 1.116, 24.464], [1.98, 2.758, 20.665], [6.855, 8.808, 24.522], [-0.234, 2.344, 20.79], [5.104, 6.41, 22.514], [2.343, 6.015, 18.067], [8.607, 2.411, 24.096], [1.606, 7.664, 24.101], [9.043, 0.999, 18.908], [5.347, 4.444, 18.661], [-0.143, 5.001, 22.998], [5.108, 9.133, 22.705], [3.358, 5.0, 22.996], [6.857, 1.115, 24.468], [4.03, 3.576, 14.875], [6.857, 4.998, 22.995], [1.605, 6.414, 22.516], [1.607, 2.411, 24.093], [6.858, 10.249, 22.994], [3.356, 3.557, 24.521], [8.588, 7.597, 20.23], [8.79, 0.233, 16.079], [1.318, 1.102, 16.358], [7.514, 4.816, 12.047], [-0.015, 6.428, 16.247], [3.386, 1.031, 17.83], [7.659, 9.407, 18.124], [5.663, 1.185, 12.323], [0.388, 3.904, 16.878], [3.797, 2.257, 19.906], [5.335, 7.047, 14.184], [3.396, 1.497, 14.683], [5.103, 9.983, 18.743], [0.954, 0.21, 13.906], [1.175, 2.742, 14.277], [1.902, 7.698, 16.308], [3.219, 5.4, 15.317], [3.14, 7.581, 20.286]]}, "run_times": ["melt and quench of 2 cells with the learned potential PET-MAD, 64 runs (162 atoms): 2,928 to 5,736 s each on 4 vCPUs (AMD EPYC, Intel Xeon).", "r²SCAN relaxation, 128 runs (162 atoms): 255 to 2,929 s each on 16 vCPUs (AMD EPYC, Intel Xeon).", "HSE06 single point, 4 runs (162 atoms): 498 to 577 s each on 16 vCPUs (AMD EPYC)."]}